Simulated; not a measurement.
{"material": "amorphous Si₀.₅Zr₀.₅O₁.₇₁N₀.₁₉ on 4H-SiC", "family": "amorphous insulators on GaN and silicon carbide", "design": {"channel": "4H-SiC", "host": "Zr", "guest": "Si", "share": 0.5, "nitrogen": 0.1}, "what": "one periodic stack of amorphous Si₀.₅Zr₀.₅O₁.₇₁N₀.₁₉ and 4H-SiC(0001), with two interfaces", "formula": "Zr18C120H24N8O72Si138", "method": "Quenched from the melt with the learned potential PET-MAD, and partly relaxed in r²SCAN with the channel's inner planes held. The barriers use this stack's line-up, HSE06 edges for the channel, and dielectric-dependent PBE0 edges for the vibrating glass. The channel is two mirrored halves, whose backs are capped with hydrogen and face each other across a gap.", "check_against_measurements": {"summary": "Barriers for holes were compared with 18 photoemission values from three groups, mostly of simple oxides on GaN. A change of insulator within one group's values was 0.63 eV off, against 1.03 eV for predicting no change, but among the metal oxides alone it was hardly better than predicting no change. Barriers for electrons failed the same check (1.6 eV off, no better than no change), and oxynitrides, the interface's own dipole and the other properties are unchecked.", "properties": {"barrier for holes": {"bar": "missed, with an error in a change of 0.63 eV, where 0.5 was allowed and predicting no change gives 1.03", "least_change_taken_as_resolved": "0.65 eV"}}, "failed": {"barrier for electrons": "an error in a change of 1.63 eV, against a bar of 0.50 and 1.60 for predicting no change"}}, "known_limit": "Against 12 measured cases on GaN and SiC, ten of this method's conduction edges were within about 0.8 eV, as often high as low. MgO's was about 3 eV too low, and that of an oxide of Al and Ti 1.5 eV too high. So a change in the barrier for electrons between insulators was no better than predicting none.", "caveats": ["By our own rule, a cell is partly crystallised if its cations' strongest Bragg peak is over half a perfect crystal's. Glassy ones have 0.15 to 0.4 of it, and some lie between.", "The hybrid's gaps of these glasses can miss those of real films by about 2 eV either way. Silica's is 9.9 eV against a measured 8.9 (Afanas'ev and Stesmans, 2000), and MgO's barriers on GaN are 2.3 eV for holes and 0.1 for electrons, against a measured 1.2 and 2.8 (Supardan and colleagues, 2019)."], "against_photoemission": "This very pair wasn't compared. In the check's SiO₂ on 4H-SiC, the insulator's conduction edge over the channel's valence edge is 0.13 eV above one group's measured value, and the barrier for holes is 0.88 eV above one group's measured value. Nitrogen moves the valence edge, and this design may miss by another amount.", "quench_ps": 13.8, "partly_crystallised": false, "strongest_bragg_peak_of_the_cations": 0.252, "barriers_ev": {"electrons": 1.275, "holes": 1.65}, "r2scan_gap_at_one_k_point_ev": 2.82, "largest_force_left_ev_angstrom": 0.11, "structure_from_learned_potential": {"lattice_angstrom": [[9.228, 5.328, 0.0], [-9.228, 5.328, 0.0], [0.0, 0.0, 46.918]], "sites_fractional": [["Si", 0.0053, 0.509, 0.5849], ["Si", 0.1681, 0.8372, 0.5812], ["Si", 0.0047, 0.0068, 0.5847], ["Si", 0.168, 0.3369, 0.5825], ["Si", 0.3316, 0.6717, 0.5846], ["Si", 0.3343, 0.167, 0.5827], ["Si", 0.4979, 0.5006, 0.5838], ["Si", 0.6689, 0.8405, 0.585], ["Si", 0.5007, 0.0021, 0.5848], ["Si", 0.6669, 0.3395, 0.5839], ["Si", 0.8323, 0.6707, 0.5859], ["Si", 0.8348, 0.1719, 0.5852], ["C", 0.1677, 0.6701, 0.5693], ["C", 0.3355, 0.0017, 0.5697], ["C", 0.1689, 0.1697, 0.5698], ["C", 0.3353, 0.5062, 0.571], ["C", 0.5009, 0.8356, 0.5713], ["C", 0.5008, 0.3366, 0.5696], ["C", 0.6666, 0.6702, 0.5722], ["C", 0.8355, 0.0052, 0.5711], ["C", 0.6673, 0.1713, 0.5717], ["C", 0.8355, 0.5054, 0.5723], ["C", 0.9981, 0.8353, 0.5712], ["C", 0.9996, 0.3388, 0.571], ["Si", 0.1669, 0.6667, 0.5298], ["Si", 0.3342, 0.0003, 0.5299], ["Si", 0.1667, 0.1668, 0.5301], ["Si", 0.334, 0.5014, 0.5305], ["Si", 0.5001, 0.8335, 0.5308], ["Si", 0.5, 0.3337, 0.53], ["Si", 0.6669, 0.6674, 0.531], ["Si", 0.8338, 0.0011, 0.5308], ["Si", 0.6667, 0.1674, 0.5309], ["Si", 0.8338, 0.5011, 0.5309], ["Si", 0.9988, 0.8332, 0.5306], ["Si", 0.9994, 0.3341, 0.5307], ["C", 0.1667, 0.5, 0.5171], ["C", 0.3333, 0.8333, 0.5171], ["C", 0.1667, 1.0, 0.5171], ["C", 0.3333, 0.3333, 0.5171], ["C", 0.5, 0.6667, 0.5171], ["C", 0.5, 0.1667, 0.5171], ["C", 0.6667, 0.5, 0.5171], ["C", 0.8333, 0.8333, 0.5171], ["C", 0.6667, 1.0, 0.5171], ["C", 0.8333, 0.3333, 0.5171], ["C", 0.0, 0.6667, 0.5171], ["C", 0.0, 0.1667, 0.5171], ["Si", 0.1667, 0.5, 0.4768], ["Si", 0.3333, 0.8333, 0.4768], ["Si", 0.1667, 1.0, 0.4768], ["Si", 0.3333, 0.3333, 0.4768], ["Si", 0.5, 0.6667, 0.4768], ["Si", 0.5, 0.1667, 0.4768], ["Si", 0.6667, 0.5, 0.4768], ["Si", 0.8333, 0.8333, 0.4768], ["Si", 0.6667, 1.0, 0.4768], ["Si", 0.8333, 0.3333, 0.4768], ["Si", 0.0, 0.6667, 0.4768], ["Si", 0.0, 0.1667, 0.4768], ["C", 0.1667, 0.6667, 0.4633], ["C", 0.3333, 0.0, 0.4633], ["C", 0.1667, 0.1667, 0.4633], ["C", 0.3333, 0.5, 0.4633], ["C", 0.5, 0.8333, 0.4633], ["C", 0.5, 0.3333, 0.4633], ["C", 0.6667, 0.6667, 0.4633], ["C", 0.8333, 0.0, 0.4633], ["C", 0.6667, 0.1667, 0.4633], ["C", 0.8333, 0.5, 0.4633], ["C", 0.0, 0.8333, 0.4633], ["C", 0.0, 0.3333, 0.4633], ["Si", 0.1667, 0.6667, 0.4231], ["Si", 0.3333, 0.0, 0.4231], ["Si", 0.1667, 0.1667, 0.4231], ["Si", 0.3333, 0.5, 0.4231], ["Si", 0.5, 0.8333, 0.4231], ["Si", 0.5, 0.3333, 0.4231], ["Si", 0.6667, 0.6667, 0.4231], ["Si", 0.8333, 0.0, 0.4231], ["Si", 0.6667, 0.1667, 0.4231], ["Si", 0.8333, 0.5, 0.4231], ["Si", 0.0, 0.8333, 0.4231], ["Si", 0.0, 0.3333, 0.4231], ["C", 1.0, 0.5, 0.4098], ["C", 0.1667, 0.8333, 0.4098], ["C", 0.0, 0.0, 0.4098], ["C", 0.1667, 0.3333, 0.4098], ["C", 0.3333, 0.6667, 0.4098], ["C", 0.3333, 0.1667, 0.4098], ["C", 0.5, 0.5, 0.4098], ["C", 0.6667, 0.8333, 0.4098], ["C", 0.5, 1.0, 0.4098], ["C", 0.6667, 0.3333, 0.4098], ["C", 0.8333, 0.6667, 0.4098], ["C", 0.8333, 0.1667, 0.4098], ["Si", 1.0, 0.5, 0.3694], ["Si", 0.1667, 0.8333, 0.3694], ["Si", 0.0, 0.0, 0.3694], ["Si", 0.1667, 0.3333, 0.3694], ["Si", 0.3333, 0.6667, 0.3694], ["Si", 0.3333, 0.1667, 0.3694], ["Si", 0.5, 0.5, 0.3694], ["Si", 0.6667, 0.8333, 0.3694], ["Si", 0.5, 1.0, 0.3694], ["Si", 0.6667, 0.3333, 0.3694], ["Si", 0.8333, 0.6667, 0.3694], ["Si", 0.8333, 0.1667, 0.3694], ["C", 0.1667, 0.6667, 0.356], ["C", 0.3333, 0.0, 0.356], ["C", 0.1667, 0.1667, 0.356], ["C", 0.3333, 0.5, 0.356], ["C", 0.5, 0.8333, 0.356], ["C", 0.5, 0.3333, 0.356], ["C", 0.6667, 0.6667, 0.356], ["C", 0.8333, 0.0, 0.356], ["C", 0.6667, 0.1667, 0.356], ["C", 0.8333, 0.5, 0.356], ["C", 0.0, 0.8333, 0.356], ["C", 0.0, 0.3333, 0.356], ["H", 0.1667, 0.6667, 0.3332], ["H", 0.3333, 0.0, 0.3332], ["H", 0.1667, 0.1667, 0.3332], ["H", 0.3333, 0.5, 0.3332], ["H", 0.5, 0.8333, 0.3332], ["H", 0.5, 0.3333, 0.3332], ["H", 0.6667, 0.6667, 0.3332], ["H", 0.8333, 0.0, 0.3332], ["H", 0.6667, 0.1667, 0.3332], ["H", 0.8333, 0.5, 0.3332], ["H", 0.0, 0.8333, 0.3332], ["H", 0.0, 0.3333, 0.3332], ["Si", 0.0037, 0.4993, 0.0017], ["Si", 0.168, 0.834, 0.001], ["Si", 0.9992, 0.9974, 0.9997], ["Si", 0.1693, 0.3339, 0.9983], ["Si", 0.3327, 0.6675, 0.9997], ["Si", 0.3367, 0.1691, 0.0008], ["Si", 0.5024, 0.5002, 0.0007], ["Si", 0.6715, 0.8316, 0.9995], ["Si", 0.4993, 0.9984, 0.0005], ["Si", 0.6712, 0.3368, 0.998], ["Si", 0.8366, 0.6654, 0.9992], ["Si", 0.8327, 0.164, 0.0], ["C", 0.1692, 0.6679, 0.0143], ["C", 0.3346, 0.0015, 0.0139], ["C", 0.1668, 0.1663, 0.0125], ["C", 0.3339, 0.5016, 0.0129], ["C", 0.5028, 0.832, 0.0125], ["C", 0.5045, 0.3343, 0.0136], ["C", 0.6693, 0.6655, 0.0134], ["C", 0.8341, 0.9991, 0.0137], ["C", 0.6664, 0.1673, 0.0123], ["C", 0.8356, 0.4996, 0.0132], ["C", 0.0016, 0.833, 0.0135], ["C", 0.002, 0.3305, 0.0131], ["Si", 0.1672, 0.6669, 0.0541], ["Si", 0.3335, 0.0006, 0.054], ["Si", 0.1662, 0.1666, 0.0533], ["Si", 0.3331, 0.5005, 0.0534], ["Si", 0.5006, 0.8328, 0.0534], ["Si", 0.5014, 0.3336, 0.0536], ["Si", 0.6672, 0.6665, 0.0535], ["Si", 0.8334, 0.9998, 0.0537], ["Si", 0.6664, 0.1672, 0.0532], ["Si", 0.8331, 0.5, 0.0535], ["Si", 0.0001, 0.8332, 0.0537], ["Si", 0.0007, 0.3324, 0.0535], ["C", 0.1667, 0.5, 0.067], ["C", 0.3333, 0.8333, 0.067], ["C", 0.1667, 1.0, 0.067], ["C", 0.3333, 0.3333, 0.067], ["C", 0.5, 0.6667, 0.067], ["C", 0.5, 0.1667, 0.067], ["C", 0.6667, 0.5, 0.067], ["C", 0.8333, 0.8333, 0.067], ["C", 0.6667, 1.0, 0.067], ["C", 0.8333, 0.3333, 0.067], ["C", 0.0, 0.6667, 0.067], ["C", 0.0, 0.1667, 0.067], ["Si", 0.1667, 0.5, 0.1073], ["Si", 0.3333, 0.8333, 0.1073], ["Si", 0.1667, 1.0, 0.1073], ["Si", 0.3333, 0.3333, 0.1073], ["Si", 0.5, 0.6667, 0.1073], ["Si", 0.5, 0.1667, 0.1073], ["Si", 0.6667, 0.5, 0.1073], ["Si", 0.8333, 0.8333, 0.1073], ["Si", 0.6667, 1.0, 0.1073], ["Si", 0.8333, 0.3333, 0.1073], ["Si", 0.0, 0.6667, 0.1073], ["Si", 0.0, 0.1667, 0.1073], ["C", 0.1667, 0.6667, 0.1208], ["C", 0.3333, 0.0, 0.1208], ["C", 0.1667, 0.1667, 0.1208], ["C", 0.3333, 0.5, 0.1208], ["C", 0.5, 0.8333, 0.1208], ["C", 0.5, 0.3333, 0.1208], ["C", 0.6667, 0.6667, 0.1208], ["C", 0.8333, 0.0, 0.1208], ["C", 0.6667, 0.1667, 0.1208], ["C", 0.8333, 0.5, 0.1208], ["C", 0.0, 0.8333, 0.1208], ["C", 0.0, 0.3333, 0.1208], ["Si", 0.1667, 0.6667, 0.161], ["Si", 0.3333, 0.0, 0.161], ["Si", 0.1667, 0.1667, 0.161], ["Si", 0.3333, 0.5, 0.161], ["Si", 0.5, 0.8333, 0.161], ["Si", 0.5, 0.3333, 0.161], ["Si", 0.6667, 0.6667, 0.161], ["Si", 0.8333, 0.0, 0.161], ["Si", 0.6667, 0.1667, 0.161], ["Si", 0.8333, 0.5, 0.161], ["Si", 0.0, 0.8333, 0.161], ["Si", 0.0, 0.3333, 0.161], ["C", 1.0, 0.5, 0.1743], ["C", 0.1667, 0.8333, 0.1743], ["C", 0.0, 0.0, 0.1743], ["C", 0.1667, 0.3333, 0.1743], ["C", 0.3333, 0.6667, 0.1743], ["C", 0.3333, 0.1667, 0.1743], ["C", 0.5, 0.5, 0.1743], ["C", 0.6667, 0.8333, 0.1743], ["C", 0.5, 1.0, 0.1743], ["C", 0.6667, 0.3333, 0.1743], ["C", 0.8333, 0.6667, 0.1743], ["C", 0.8333, 0.1667, 0.1743], ["Si", 1.0, 0.5, 0.2147], ["Si", 0.1667, 0.8333, 0.2147], ["Si", 0.0, 0.0, 0.2147], ["Si", 0.1667, 0.3333, 0.2147], ["Si", 0.3333, 0.6667, 0.2147], ["Si", 0.3333, 0.1667, 0.2147], ["Si", 0.5, 0.5, 0.2147], ["Si", 0.6667, 0.8333, 0.2147], ["Si", 0.5, 1.0, 0.2147], ["Si", 0.6667, 0.3333, 0.2147], ["Si", 0.8333, 0.6667, 0.2147], ["Si", 0.8333, 0.1667, 0.2147], ["C", 0.1667, 0.6667, 0.2281], ["C", 0.3333, 0.0, 0.2281], ["C", 0.1667, 0.1667, 0.2281], ["C", 0.3333, 0.5, 0.2281], ["C", 0.5, 0.8333, 0.2281], ["C", 0.5, 0.3333, 0.2281], ["C", 0.6667, 0.6667, 0.2281], ["C", 0.8333, 0.0, 0.2281], ["C", 0.6667, 0.1667, 0.2281], ["C", 0.8333, 0.5, 0.2281], ["C", 0.0, 0.8333, 0.2281], ["C", 0.0, 0.3333, 0.2281], ["H", 0.1667, 0.6667, 0.2509], ["H", 0.3333, 0.0, 0.2509], ["H", 0.1667, 0.1667, 0.2509], ["H", 0.3333, 0.5, 0.2509], ["H", 0.5, 0.8333, 0.2509], ["H", 0.5, 0.3333, 0.2509], ["H", 0.6667, 0.6667, 0.2509], ["H", 0.8333, 0.0, 0.2509], ["H", 0.6667, 0.1667, 0.2509], ["H", 0.8333, 0.5, 0.2509], ["H", 0.0, 0.8333, 0.2509], ["H", 0.0, 0.3333, 0.2509], ["O", 0.0803, 0.0648, 0.8961], ["Zr", 0.6456, 0.0122, 0.6506], ["Zr", 0.2971, 0.3714, 0.6857], ["O", 0.5043, 0.7957, 0.8819], ["Zr", 0.2089, 0.0036, 0.6496], ["O", 0.5089, 0.9957, 0.6192], ["O", 0.645, 0.1331, 0.9219], ["O", 0.8395, 0.0665, 0.9143], ["O", 0.6426, 0.8444, 0.8255], ["O", 0.8465, 0.0386, 0.6654], ["O", 0.1641, 0.3387, 0.6164], ["Si", 0.2641, 0.5334, 0.7848], ["O", 0.0127, 0.6569, 0.8261], ["O", 0.3, 0.5422, 0.9024], ["Zr", 0.03, 0.217, 0.6467], ["Si", 0.3281, 0.8403, 0.9515], ["Si", 0.0294, 0.6415, 0.7916], ["O", 0.3654, 0.0694, 0.679], ["O", 0.8219, 0.1536, 0.9657], ["Zr", 0.621, 0.8077, 0.7741], ["O", 0.0848, 0.8075, 0.7182], ["O", 0.3959, 0.3325, 0.9199], ["O", 0.186, 0.1748, 0.663], ["O", 0.3445, 0.1923, 0.9659], ["N", 0.4892, 0.5755, 0.8503], ["Si", 0.2571, 0.2751, 0.7518], ["O", 0.4372, 0.5725, 0.6982], ["O", 0.319, 0.6842, 0.9634], ["O", 0.5254, 0.1967, 0.8819], ["O", 0.0212, 0.2067, 0.8342], ["O", 0.3079, 0.6782, 0.6194], ["Zr", 0.1778, 0.7281, 0.8822], ["O", 0.1116, 0.5402, 0.7915], ["Si", 0.5816, 0.7289, 0.698], ["O", 0.6925, 0.421, 0.834], ["N", 0.0151, 0.0084, 0.621], ["O", 0.8199, 0.6712, 0.6222], ["O", 0.0574, 0.9254, 0.8298], ["O", 0.6963, 0.6932, 0.6768], ["O", 0.2106, 0.2511, 0.7188], ["Si", 0.8071, 0.1743, 0.9321], ["O", 0.6936, 0.827, 0.9648], ["Zr", 0.7313, 0.5417, 0.6589], ["Si", 0.6444, 0.6971, 0.8315], ["Si", 0.5249, 0.2083, 0.6833], ["N", 0.1783, 0.7482, 0.6666], ["O", 0.454, 0.3806, 0.8063], ["O", 0.8695, 0.9796, 0.8637], ["Zr", 0.5097, 0.989, 0.8852], ["O", 0.8714, 0.5665, 0.7784], ["N", 0.8421, 0.6759, 0.9625], ["O", 0.3254, 0.9129, 0.865], ["Zr", 0.1481, 0.4786, 0.9335], ["O", 0.261, 0.4554, 0.8154], ["O", 0.6834, 0.1042, 0.8584], ["Si", 0.3464, 0.3381, 0.9516], ["N", 0.7398, 0.4421, 0.9042], ["N", 0.5193, 0.3542, 0.6665], ["O", 0.0128, 0.4985, 0.9674], ["O", 0.0259, 0.5445, 0.6199], ["Si", 0.9642, 0.7641, 0.843], ["O", 0.1411, 0.7972, 0.779], ["Si", 0.9042, 0.9806, 0.8978], ["Zr", 0.1084, 0.0974, 0.8545], ["N", 0.1954, 0.3482, 0.9613], ["O", 0.3853, 0.0535, 0.7469], ["O", 0.3385, 0.8621, 0.9178], ["O", 0.1747, 0.8337, 0.6165], ["O", 0.7486, 0.009, 0.7845], ["O", 0.6454, 0.1789, 0.669], ["O", 0.492, 0.4739, 0.6192], ["Zr", 0.1769, 0.9424, 0.7507], ["O", 0.842, 0.8317, 0.9165], ["O", 0.6352, 0.7798, 0.7312], ["O", 0.6796, 0.8535, 0.6202], ["O", 0.7923, 0.7076, 0.843], ["O", 0.6523, 0.3578, 0.6195], ["O", 0.4305, 0.3267, 0.7509], ["Zr", 0.7408, 0.3298, 0.8642], ["O", 0.846, 0.2906, 0.822], ["O", 0.1646, 0.1147, 0.7657], ["O", 0.0849, 0.6265, 0.9202], ["O", 0.8914, 0.5826, 0.6835], ["Si", 0.5053, 0.2248, 0.7467], ["O", 0.9669, 0.4456, 0.8689], ["Zr", 0.7971, 0.0716, 0.8275], ["O", 0.1874, 0.8376, 0.9661], ["Si", 0.0451, 0.7396, 0.6863], ["O", 0.2912, 0.2849, 0.8527], ["O", 0.4732, 0.9742, 0.9659], ["O", 0.1296, 0.3819, 0.6729], ["Si", 0.4857, 0.3225, 0.6306], ["O", 0.6511, 0.6536, 0.7966], ["Si", 0.8368, 0.8253, 0.9511], ["Zr", 0.8504, 0.8735, 0.6464], ["O", 0.569, 0.8497, 0.6791], ["O", 0.234, 0.4082, 0.7621], ["Si", 0.3809, 0.4176, 0.8317], ["O", 0.578, 0.2611, 0.7154], ["O", 0.0062, 0.8579, 0.6701], ["O", 0.6217, 0.2737, 0.7717], ["O", 0.8357, 0.1723, 0.6203], ["Si", 0.3939, 0.6305, 0.8732], ["Zr", 0.877, 0.5293, 0.937], ["Zr", 0.6623, 0.4461, 0.7946], ["O", 0.0141, 0.7603, 0.8751], ["Si", 0.1719, 0.6892, 0.634], ["O", 0.9332, 0.338, 0.924], ["Zr", 0.5589, 0.2843, 0.9205], ["Zr", 0.0483, 0.4147, 0.8346], ["N", 0.3519, 0.166, 0.6188], ["O", 0.6871, 0.3523, 0.9627], ["O", 0.2496, 0.6169, 0.8558], ["O", 0.9766, 0.9728, 0.965], ["O", 0.4012, 0.6887, 0.7787], ["O", 0.4868, 0.4819, 0.9662]]}, "structure_after_r2scan": {"lattice_angstrom": [[9.228, 5.328, 0.0], [-9.228, 5.328, 0.0], [0.0, 0.0, 46.918]], "sites_fractional": [["Si", 0.0044, 0.5072, 0.5845], ["Si", 0.1674, 0.8354, 0.5812], ["Si", 0.0035, 0.0044, 0.5848], ["Si", 0.1671, 0.3351, 0.5826], ["Si", 0.3309, 0.6699, 0.5843], ["Si", 0.3331, 0.1653, 0.5827], ["Si", 0.4973, 0.4988, 0.5837], ["Si", 0.6679, 0.8383, 0.5849], ["Si", 0.5, 0.0004, 0.5848], ["Si", 0.6661, 0.3373, 0.5837], ["Si", 0.8313, 0.6685, 0.5857], ["Si", 0.8335, 0.17, 0.585], ["C", 0.1671, 0.6688, 0.5692], ["C", 0.3346, 0.0003, 0.5697], ["C", 0.1678, 0.1683, 0.5698], ["C", 0.3344, 0.5043, 0.5711], ["C", 0.5003, 0.8341, 0.5713], ["C", 0.5001, 0.3351, 0.5696], ["C", 0.6656, 0.6685, 0.5721], ["C", 0.8346, 0.0035, 0.5712], ["C", 0.6664, 0.1698, 0.5717], ["C", 0.8345, 0.5035, 0.5721], ["C", 0.9977, 0.8335, 0.5712], ["C", 0.999, 0.3372, 0.5711], ["Si", 0.1668, 0.6665, 0.5298], ["Si", 0.334, 0.0, 0.53], ["Si", 0.1664, 0.1664, 0.5302], ["Si", 0.3339, 0.5012, 0.5305], ["Si", 0.5, 0.8332, 0.5308], ["Si", 0.4998, 0.3334, 0.53], ["Si", 0.6665, 0.6671, 0.531], ["Si", 0.8337, 0.0008, 0.5309], ["Si", 0.6665, 0.1671, 0.5309], ["Si", 0.8337, 0.5008, 0.5309], ["Si", 0.9987, 0.833, 0.5306], ["Si", 0.9992, 0.3339, 0.5307], ["C", 0.1667, 0.5, 0.5171], ["C", 0.3333, 0.8333, 0.5171], ["C", 0.1667, 1.0, 0.5171], ["C", 0.3333, 0.3333, 0.5171], ["C", 0.5, 0.6667, 0.5171], ["C", 0.5, 0.1667, 0.5171], ["C", 0.6667, 0.5, 0.5171], ["C", 0.8333, 0.8333, 0.5171], ["C", 0.6667, 1.0, 0.5171], ["C", 0.8333, 0.3333, 0.5171], ["C", 0.0, 0.6667, 0.5171], ["C", 0.0, 0.1667, 0.5171], ["Si", 0.1667, 0.5, 0.4768], ["Si", 0.3333, 0.8333, 0.4768], ["Si", 0.1667, 1.0, 0.4768], ["Si", 0.3333, 0.3333, 0.4768], ["Si", 0.5, 0.6667, 0.4768], ["Si", 0.5, 0.1667, 0.4768], ["Si", 0.6667, 0.5, 0.4768], ["Si", 0.8333, 0.8333, 0.4768], ["Si", 0.6667, 1.0, 0.4768], ["Si", 0.8333, 0.3333, 0.4768], ["Si", 0.0, 0.6667, 0.4768], ["Si", 0.0, 0.1667, 0.4768], ["C", 0.1667, 0.6667, 0.4633], ["C", 0.3333, 0.0, 0.4633], ["C", 0.1667, 0.1667, 0.4633], ["C", 0.3333, 0.5, 0.4633], ["C", 0.5, 0.8333, 0.4633], ["C", 0.5, 0.3333, 0.4633], ["C", 0.6667, 0.6667, 0.4633], ["C", 0.8333, 0.0, 0.4633], ["C", 0.6667, 0.1667, 0.4633], ["C", 0.8333, 0.5, 0.4633], ["C", 0.0, 0.8333, 0.4633], ["C", 0.0, 0.3333, 0.4633], ["Si", 0.1667, 0.6667, 0.4231], ["Si", 0.3333, 0.0, 0.4231], ["Si", 0.1667, 0.1667, 0.4231], ["Si", 0.3333, 0.5, 0.4231], ["Si", 0.5, 0.8333, 0.4231], ["Si", 0.5, 0.3333, 0.4231], ["Si", 0.6667, 0.6667, 0.4231], ["Si", 0.8333, 0.0, 0.4231], ["Si", 0.6667, 0.1667, 0.4231], ["Si", 0.8333, 0.5, 0.4231], ["Si", 0.0, 0.8333, 0.4231], ["Si", 0.0, 0.3333, 0.4231], ["C", 1.0, 0.5, 0.4098], ["C", 0.1667, 0.8333, 0.4098], ["C", 0.0, 0.0, 0.4098], ["C", 0.1667, 0.3333, 0.4098], ["C", 0.3333, 0.6667, 0.4098], ["C", 0.3333, 0.1667, 0.4098], ["C", 0.5, 0.5, 0.4098], ["C", 0.6667, 0.8333, 0.4098], ["C", 0.5, 1.0, 0.4098], ["C", 0.6667, 0.3333, 0.4098], ["C", 0.8333, 0.6667, 0.4098], ["C", 0.8333, 0.1667, 0.4098], ["Si", 1.0, 0.5, 0.3694], ["Si", 0.1667, 0.8333, 0.3694], ["Si", 0.0, 0.0, 0.3694], ["Si", 0.1667, 0.3333, 0.3694], ["Si", 0.3333, 0.6667, 0.3694], ["Si", 0.3333, 0.1667, 0.3694], ["Si", 0.5, 0.5, 0.3694], ["Si", 0.6667, 0.8333, 0.3694], ["Si", 0.5, 1.0, 0.3694], ["Si", 0.6667, 0.3333, 0.3694], ["Si", 0.8333, 0.6667, 0.3694], ["Si", 0.8333, 0.1667, 0.3694], ["C", 0.1667, 0.6667, 0.356], ["C", 0.3333, 0.0, 0.356], ["C", 0.1667, 0.1667, 0.356], ["C", 0.3333, 0.5, 0.356], ["C", 0.5, 0.8333, 0.356], ["C", 0.5, 0.3333, 0.356], ["C", 0.6667, 0.6667, 0.356], ["C", 0.8333, 0.0, 0.356], ["C", 0.6667, 0.1667, 0.356], ["C", 0.8333, 0.5, 0.356], ["C", 0.0, 0.8333, 0.356], ["C", 0.0, 0.3333, 0.356], ["H", 0.1667, 0.6667, 0.3332], ["H", 0.3333, 0.0, 0.3332], ["H", 0.1667, 0.1667, 0.3332], ["H", 0.3333, 0.5, 0.3332], ["H", 0.5, 0.8333, 0.3332], ["H", 0.5, 0.3333, 0.3332], ["H", 0.6667, 0.6667, 0.3332], ["H", 0.8333, 0.0, 0.3332], ["H", 0.6667, 0.1667, 0.3332], ["H", 0.8333, 0.5, 0.3332], ["H", 0.0, 0.8333, 0.3332], ["H", 0.0, 0.3333, 0.3332], ["Si", 0.0014, 0.4966, 0.0015], ["Si", 0.1657, 0.8318, 0.001], ["Si", 0.9967, 0.9947, 0.9998], ["Si", 0.1674, 0.3316, 0.9985], ["Si", 0.3305, 0.665, 1.0], ["Si", 0.3348, 0.1671, 0.0008], ["Si", 0.5, 0.498, 0.0008], ["Si", 0.6691, 0.8296, 0.9998], ["Si", 0.4965, 0.9955, 0.0004], ["Si", 0.6686, 0.3339, 0.9983], ["Si", 0.8342, 0.663, 0.9997], ["Si", 0.8299, 0.1611, 0.0002], ["C", 0.1667, 0.6655, 0.0142], ["C", 0.3328, 0.9998, 0.0137], ["C", 0.1648, 0.1637, 0.0124], ["C", 0.3322, 0.4998, 0.013], ["C", 0.5008, 0.83, 0.0125], ["C", 0.5025, 0.3325, 0.0137], ["C", 0.6668, 0.6633, 0.0135], ["C", 0.8324, 0.9975, 0.0138], ["C", 0.664, 0.1645, 0.0122], ["C", 0.8339, 0.4972, 0.0132], ["C", 0.9999, 0.8311, 0.0136], ["C", 0.9995, 0.3282, 0.013], ["Si", 0.1667, 0.6664, 0.054], ["Si", 0.3332, 0.0004, 0.0538], ["Si", 0.1657, 0.166, 0.0532], ["Si", 0.3328, 0.5003, 0.0534], ["Si", 0.5004, 0.8323, 0.0534], ["Si", 0.5012, 0.3332, 0.0536], ["Si", 0.6666, 0.6659, 0.0536], ["Si", 0.8332, 0.9995, 0.0536], ["Si", 0.6657, 0.1665, 0.0532], ["Si", 0.8329, 0.4996, 0.0535], ["Si", 0.0, 0.8329, 0.0537], ["Si", 0.0003, 0.3319, 0.0534], ["C", 0.1667, 0.5, 0.067], ["C", 0.3333, 0.8333, 0.067], ["C", 0.1667, 1.0, 0.067], ["C", 0.3333, 0.3333, 0.067], ["C", 0.5, 0.6667, 0.067], ["C", 0.5, 0.1667, 0.067], ["C", 0.6667, 0.5, 0.067], ["C", 0.8333, 0.8333, 0.067], ["C", 0.6667, 1.0, 0.067], ["C", 0.8333, 0.3333, 0.067], ["C", 0.0, 0.6667, 0.067], ["C", 0.0, 0.1667, 0.067], ["Si", 0.1667, 0.5, 0.1073], ["Si", 0.3333, 0.8333, 0.1073], ["Si", 0.1667, 1.0, 0.1073], ["Si", 0.3333, 0.3333, 0.1073], ["Si", 0.5, 0.6667, 0.1073], ["Si", 0.5, 0.1667, 0.1073], ["Si", 0.6667, 0.5, 0.1073], ["Si", 0.8333, 0.8333, 0.1073], ["Si", 0.6667, 1.0, 0.1073], ["Si", 0.8333, 0.3333, 0.1073], ["Si", 0.0, 0.6667, 0.1073], ["Si", 0.0, 0.1667, 0.1073], ["C", 0.1667, 0.6667, 0.1208], ["C", 0.3333, 0.0, 0.1208], ["C", 0.1667, 0.1667, 0.1208], ["C", 0.3333, 0.5, 0.1208], ["C", 0.5, 0.8333, 0.1208], ["C", 0.5, 0.3333, 0.1208], ["C", 0.6667, 0.6667, 0.1208], ["C", 0.8333, 0.0, 0.1208], ["C", 0.6667, 0.1667, 0.1208], ["C", 0.8333, 0.5, 0.1208], ["C", 0.0, 0.8333, 0.1208], ["C", 0.0, 0.3333, 0.1208], ["Si", 0.1667, 0.6667, 0.161], ["Si", 0.3333, 0.0, 0.161], ["Si", 0.1667, 0.1667, 0.161], ["Si", 0.3333, 0.5, 0.161], ["Si", 0.5, 0.8333, 0.161], ["Si", 0.5, 0.3333, 0.161], ["Si", 0.6667, 0.6667, 0.161], ["Si", 0.8333, 0.0, 0.161], ["Si", 0.6667, 0.1667, 0.161], ["Si", 0.8333, 0.5, 0.161], ["Si", 0.0, 0.8333, 0.161], ["Si", 0.0, 0.3333, 0.161], ["C", 1.0, 0.5, 0.1743], ["C", 0.1667, 0.8333, 0.1743], ["C", 0.0, 0.0, 0.1743], ["C", 0.1667, 0.3333, 0.1743], ["C", 0.3333, 0.6667, 0.1743], ["C", 0.3333, 0.1667, 0.1743], ["C", 0.5, 0.5, 0.1743], ["C", 0.6667, 0.8333, 0.1743], ["C", 0.5, 1.0, 0.1743], ["C", 0.6667, 0.3333, 0.1743], ["C", 0.8333, 0.6667, 0.1743], ["C", 0.8333, 0.1667, 0.1743], ["Si", 1.0, 0.5, 0.2147], ["Si", 0.1667, 0.8333, 0.2147], ["Si", 0.0, 0.0, 0.2147], ["Si", 0.1667, 0.3333, 0.2147], ["Si", 0.3333, 0.6667, 0.2147], ["Si", 0.3333, 0.1667, 0.2147], ["Si", 0.5, 0.5, 0.2147], ["Si", 0.6667, 0.8333, 0.2147], ["Si", 0.5, 1.0, 0.2147], ["Si", 0.6667, 0.3333, 0.2147], ["Si", 0.8333, 0.6667, 0.2147], ["Si", 0.8333, 0.1667, 0.2147], ["C", 0.1667, 0.6667, 0.2281], ["C", 0.3333, 0.0, 0.2281], ["C", 0.1667, 0.1667, 0.2281], ["C", 0.3333, 0.5, 0.2281], ["C", 0.5, 0.8333, 0.2281], ["C", 0.5, 0.3333, 0.2281], ["C", 0.6667, 0.6667, 0.2281], ["C", 0.8333, 0.0, 0.2281], ["C", 0.6667, 0.1667, 0.2281], ["C", 0.8333, 0.5, 0.2281], ["C", 0.0, 0.8333, 0.2281], ["C", 0.0, 0.3333, 0.2281], ["H", 0.1667, 0.6667, 0.2509], ["H", 0.3333, 0.0, 0.2509], ["H", 0.1667, 0.1667, 0.2509], ["H", 0.3333, 0.5, 0.2509], ["H", 0.5, 0.8333, 0.2509], ["H", 0.5, 0.3333, 0.2509], ["H", 0.6667, 0.6667, 0.2509], ["H", 0.8333, 0.0, 0.2509], ["H", 0.6667, 0.1667, 0.2509], ["H", 0.8333, 0.5, 0.2509], ["H", 0.0, 0.8333, 0.2509], ["H", 0.0, 0.3333, 0.2509], ["O", 0.0688, 0.0621, 0.8978], ["Zr", 0.6437, 0.0083, 0.6504], ["Zr", 0.29, 0.3684, 0.6855], ["O", 0.4962, 0.7824, 0.8821], ["Zr", 0.2065, 0.0016, 0.649], ["O", 0.5075, 0.9943, 0.6193], ["O", 0.6372, 0.1259, 0.9225], ["O", 0.8181, 0.0469, 0.9143], ["O", 0.6342, 0.8303, 0.8264], ["O", 0.8458, 0.0355, 0.6652], ["O", 0.1638, 0.3354, 0.6166], ["Si", 0.256, 0.5159, 0.786], ["O", 0.016, 0.6547, 0.8278], ["O", 0.2898, 0.5278, 0.9022], ["Zr", 0.0261, 0.2136, 0.6463], ["Si", 0.3226, 0.8332, 0.9517], ["Si", 0.0304, 0.6336, 0.7933], ["O", 0.3604, 0.0664, 0.679], ["O", 0.8169, 0.1464, 0.9659], ["Zr", 0.6147, 0.7949, 0.7743], ["O", 0.0804, 0.7951, 0.7181], ["O", 0.3907, 0.3287, 0.9197], ["O", 0.1834, 0.173, 0.663], ["O", 0.3433, 0.1908, 0.9657], ["N", 0.481, 0.5611, 0.8506], ["Si", 0.243, 0.2589, 0.7512], ["O", 0.4362, 0.5679, 0.6978], ["O", 0.3149, 0.6789, 0.9635], ["O", 0.5162, 0.1837, 0.8827], ["O", 0.014, 0.1928, 0.8371], ["O", 0.3075, 0.6754, 0.6192], ["Zr", 0.163, 0.7116, 0.8812], ["O", 0.1067, 0.5274, 0.7934], ["Si", 0.5817, 0.7234, 0.6979], ["O", 0.6887, 0.4068, 0.8353], ["N", 0.0126, 0.0044, 0.6213], ["O", 0.8192, 0.6691, 0.622], ["O", 0.0443, 0.9165, 0.8292], ["O", 0.6966, 0.6889, 0.6771], ["O", 0.1999, 0.247, 0.7183], ["Si", 0.7984, 0.1629, 0.9323], ["O", 0.6897, 0.8227, 0.965], ["Zr", 0.7311, 0.537, 0.6582], ["Si", 0.6356, 0.6829, 0.8319], ["Si", 0.5209, 0.204, 0.6833], ["N", 0.1774, 0.7422, 0.6664], ["O", 0.4504, 0.3658, 0.8072], ["O", 0.8595, 0.9604, 0.8644], ["Zr", 0.4978, 0.9737, 0.8859], ["O", 0.8709, 0.5595, 0.7809], ["N", 0.8378, 0.6708, 0.963], ["O", 0.3157, 0.8972, 0.865], ["Zr", 0.14, 0.4681, 0.9335], ["O", 0.2528, 0.4354, 0.8163], ["O", 0.6758, 0.0899, 0.8595], ["Si", 0.3434, 0.3361, 0.9515], ["N", 0.7327, 0.4302, 0.9048], ["N", 0.5197, 0.351, 0.6663], ["O", 0.007, 0.4921, 0.967], ["O", 0.0253, 0.5418, 0.6195], ["Si", 0.9567, 0.7569, 0.8433], ["O", 0.1443, 0.7858, 0.7797], ["Si", 0.8924, 0.9683, 0.8985], ["Zr", 0.1032, 0.0836, 0.8562], ["N", 0.1918, 0.3444, 0.9614], ["O", 0.3825, 0.042, 0.7473], ["O", 0.3303, 0.8497, 0.9179], ["O", 0.1744, 0.831, 0.6165], ["O", 0.7426, 0.9947, 0.7857], ["O", 0.6414, 0.172, 0.6697], ["O", 0.4918, 0.4718, 0.6191], ["Zr", 0.1738, 0.9278, 0.7506], ["O", 0.8355, 0.8209, 0.9172], ["O", 0.6339, 0.7711, 0.7313], ["O", 0.6786, 0.8501, 0.6203], ["O", 0.7837, 0.6907, 0.8427], ["O", 0.6507, 0.3538, 0.6193], ["O", 0.4156, 0.3095, 0.7512], ["Zr", 0.7343, 0.3153, 0.8656], ["O", 0.8417, 0.2763, 0.8231], ["O", 0.1508, 0.0953, 0.764], ["O", 0.0742, 0.6147, 0.9196], ["O", 0.8895, 0.5753, 0.683], ["Si", 0.4975, 0.2148, 0.747], ["O", 0.963, 0.4405, 0.8693], ["Zr", 0.7895, 0.056, 0.8288], ["O", 0.183, 0.8328, 0.9661], ["Si", 0.0435, 0.7322, 0.6858], ["O", 0.2867, 0.2689, 0.8536], ["O", 0.4674, 0.9683, 0.9658], ["O", 0.1235, 0.3792, 0.6727], ["Si", 0.4844, 0.3199, 0.6305], ["O", 0.6426, 0.6399, 0.7969], ["Si", 0.8321, 0.8196, 0.9517], ["Zr", 0.8476, 0.8688, 0.6467], ["O", 0.5707, 0.8461, 0.6792], ["O", 0.2189, 0.3884, 0.7635], ["Si", 0.3752, 0.4015, 0.8324], ["O", 0.5698, 0.2553, 0.7157], ["O", 0.0047, 0.8522, 0.67], ["O", 0.6164, 0.2673, 0.7716], ["O", 0.8332, 0.1701, 0.6202], ["Si", 0.3856, 0.6176, 0.8732], ["Zr", 0.869, 0.5238, 0.9378], ["Zr", 0.6598, 0.4357, 0.796], ["O", 0.0085, 0.761, 0.8756], ["Si", 0.1713, 0.6855, 0.6337], ["O", 0.9274, 0.3239, 0.9234], ["Zr", 0.5497, 0.2746, 0.9211], ["Zr", 0.0426, 0.3997, 0.8357], ["N", 0.3494, 0.1638, 0.6188], ["O", 0.6834, 0.3481, 0.9629], ["O", 0.2431, 0.6041, 0.8554], ["O", 0.9723, 0.9676, 0.9651], ["O", 0.394, 0.6697, 0.7793], ["O", 0.4834, 0.4792, 0.9662]]}, "definitions": "The barrier for holes is the channel's valence edge less the insulator's, and that for electrons is the insulator's conduction edge less the channel's. By our own rule, the glass's valence edge passes over one filled level for every 20 anions, which in oxides usually puts it 0.2 to 0.7 eV under the highest, and with nitrogen can put it further. Its conduction edge passes over up to as many empty levels that are spread over fewer than ten atoms.", "run_times": ["r²SCAN and HSE06 on the channel's crystal (8 atoms): 8 s on 16 vCPUs (Intel Xeon).", "melt, quench and vibrations of the glass with PET-MAD, 6 runs (110 atoms): 989 to 2,189 s each on 4 vCPUs (AMD EPYC, Intel Xeon).", "r²SCAN relaxation of the glass in the DFT code, 6 runs (110 atoms): 156 to 483 s each on 16 vCPUs (AMD EPYC).", "levels of the glass in the DFT code, once with HSE06 and twice with dielectric-dependent PBE0, 6 runs (110 atoms): 229 to 581 s each on 16 vCPUs (AMD EPYC, Intel Xeon).", "melt and quench of the insulator on the channel with PET-MAD, 10 runs (284 atoms): 714 to 1,800 s each on 16 vCPUs (AMD EPYC, Intel Xeon).", "r²SCAN relaxation of the stack in the DFT code, 10 runs (380 atoms): 240 to 315 s each on 16 vCPUs (AMD EPYC)."]}